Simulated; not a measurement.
{"material": "amorphous SiO₂/largely crystalline HfO₂ with an oxide layer of 75% In and 25% V", "family": "dipole layers between amorphous silica and largely crystalline hafnia", "design": {"dopant": "In", "codopant": "V", "share": 25}, "added_cations_1e14_per_cm2": {"In": 5.44, "V": 1.81}, "method": "Learned potentials made this structure. NEP89 quenched the two films, and PET-MAD relaxed them, and then, with every mass set to 25 u, melted the middle of the stack at 5000 K, held it at 3200 K for 4.5 ps, cooled it to 1400 K in 9 ps and then to 100 K, and relaxed it. r²SCAN at 500 eV (PAW, Γ point, dipole correction) then relaxed it for up to 12 steps, towards 0.12 eV/Å. Atoms tagged 0 stayed where the potentials put them, and those tagged 2 moved as one body. The undoped stacks' and crystalline oxides' values were calculated beforehand in the DFT code, with the same PAW files. A threshold shift is the vacuum step of a blank, which is the same stack with a layer of HfO₂, less this stack's.", "check_against_measurements": "This method missed its check: for six elements, differences between mean shifts were 0.32 V off, where 0.25 was allowed and predicting no change gives 0.44. That supports a large change's direction, and not its size. The other quantities are unchecked. No measured shift was compared for In. No measured shift was compared for V.", "limits": "There is no silicon channel, gate metal or fixed charge, and the layer was put at the interface by hand. The potentials have no explicit long-range electrostatics. PET-MAD's energies favour large dipoles more than r²SCAN's do, so it probably exaggerates differences between layers. The slab's free faces can set its gap. The melt's height is fixed by an assumed volume for each oxide, which the added thickness mostly repeats.", "note": "This is one small glass. Its step scatters from glass to glass by 0.6 to 1.2 V, depending on the layer, so only the mean of many is a prediction. A state's shares are as the DFT code divides it among the atoms, and another division would give other shares.", "zero_of_the_shifts": "The blank only adds HfO₂ to HfO₂, which should shift nothing, yet its vacuum step lies 0.26 ± 0.05 V from that of the stack with no layer, for an unknown cause. So the zero of these shifts is unsure by about that much, and those from the blank were mostly more negative than the measured ones. This layer's mean shift is negative from the blank and positive from the stack with no layer, so the calculation doesn't show which way it moves a threshold.", "threshold_shift_of_all_cells_V": {"mean": -0.093, "standard_error": 0.066, "cells": 123, "mean_from_the_stack_with_no_layer": 0.174}, "r2SCAN": {"vacuum_step_hafnia_less_silica_eV": -2.113, "slab_gap_eV": 2.004, "highest_filled_state_shares": {"O": 0.95, "Si": 0.02, "Hf": 0.01, "In": 0.02, "V": 0.0}, "lowest_empty_state_shares": {"O": 0.2, "Si": 0.0, "Hf": 0.02, "In": 0.03, "V": 0.76}, "threshold_shift_V": 0.323, "largest_force_left_eV_per_angstrom": 0.095, "dopants": {"In": {"effective_coordination_number": 5.28, "oxygen_bond_angstrom": 2.145, "share_of_its_oxygens_on_Si": 0.2, "share_of_its_oxygens_on_Hf": 0.76}, "V": {"effective_coordination_number": 3.77, "oxygen_bond_angstrom": 1.743, "share_of_its_oxygens_on_Si": 0.0, "share_of_its_oxygens_on_Hf": 0.6}}, "Si_O_Si_bridges": 45, "oxygens_on_one_Si": 6, "O_O_bonds": 0}, "structure_from_the_learned_potentials": {"cell_angstrom": [10.5, 10.5, 29.0], "elements": "O O Si O Si O Si O O O O Si O Si O O Si O O O O O O Si O O O O Si O O O Si Si Si O O Si O O Si O Si O O Si Si O O Si O Si Si O Si Si O O O O O O O O O O O Si O O Si Si Hf O O Hf O Hf Hf O O O O O O Hf O Hf O O O O O Hf Hf O Hf Hf O O Hf Hf O O Hf Hf Hf O O Hf O Hf O O O O O O Hf Hf O O O Hf O Hf O O O O O O O O O O O O Hf O O O Hf Hf In O In In O O O V In In O V O O O O O O O O O In", "tags": "1110001100010010101011111100111101111010010011000101000010111001101101012222221122122222112122221221112112112121112222121212112111211111211211211111111111111111111111", "positions_angstrom": [[7.165, 2.572, 10.432], [3.433, 5.246, 10.122], [0.647, 6.25, 10.961], [10.055, 2.446, 9.033], [4.059, 4.326, 6.083], [10.076, 6.903, 7.874], [3.29, 5.251, 11.738], [7.483, 0.902, 12.665], [9.13, 8.247, 5.996], [6.52, 6.773, 7.838], [8.006, 0.011, 5.928], [4.96, 9.495, 10.643], [5.602, 4.932, 6.017], [1.937, 6.441, 5.775], [1.209, 7.286, 9.826], [5.473, 0.71, 6.665], [6.214, 5.508, 12.042], [7.048, 4.171, 8.07], [7.205, 6.768, 12.206], [9.766, 10.467, 7.781], [9.3, 0.45, 10.304], [5.594, 8.137, 10.0], [3.746, 9.814, 9.611], [2.868, 0.663, 9.482], [4.864, 3.219, 9.315], [9.839, 6.907, 11.646], [3.003, 5.303, 5.237], [2.064, 6.485, 7.4], [7.862, 10.021, 13.47], [6.65, 4.392, 13.115], [2.04, 3.253, 9.299], [4.639, 5.936, 12.328], [3.913, 1.186, 6.509], [8.379, 7.619, 11.474], [6.41, 3.719, 9.533], [3.286, 1.51, 10.829], [1.88, 6.023, 12.035], [9.46, 9.825, 6.291], [6.384, 5.023, 10.499], [7.665, 1.368, 8.123], [1.809, 9.397, 6.032], [8.099, 7.768, 9.864], [6.841, 5.403, 7.014], [6.835, 9.361, 8.041], [8.367, 8.986, 12.317], [0.568, 3.245, 10.007], [6.793, 7.977, 8.896], [0.389, 10.054, 5.507], [3.007, 0.001, 5.8], [3.692, 2.168, 12.244], [3.948, 2.685, 5.791], [3.453, 4.021, 9.073], [1.074, 7.456, 8.235], [0.328, 6.162, 5.47], [9.141, 1.09, 8.797], [9.542, 6.713, 6.348], [3.252, 1.368, 13.614], [3.537, 4.511, 7.564], [3.194, 3.723, 12.328], [5.31, 2.115, 12.264], [0.214, 4.792, 10.347], [3.166, 1.264, 7.955], [1.465, 8.93, 7.595], [0.528, 2.293, 11.329], [6.064, 0.203, 10.528], [2.218, 7.992, 5.27], [8.994, 10.291, 14.571], [6.553, 1.442, 11.453], [8.254, 5.712, 6.235], [1.311, 0.344, 9.748], [6.946, 0.243, 7.171], [0.291, 0.676, 11.002], [9.848, 8.845, 23.326], [2.844, 2.348, 21.757], [8.093, 4.752, 23.752], [8.097, 0.938, 22.237], [9.842, 2.35, 21.754], [4.595, 0.938, 22.24], [4.715, 5.206, 17.605], [8.158, 1.096, 20.059], [2.845, 7.596, 21.741], [1.096, 9.99, 23.758], [8.047, 8.956, 19.83], [8.099, 9.994, 23.758], [9.846, 5.068, 21.938], [6.347, 8.846, 23.33], [6.345, 10.322, 21.948], [1.098, 6.183, 22.22], [6.349, 0.983, 18.163], [3.018, 1.244, 18.014], [4.593, 9.993, 23.763], [8.056, 6.413, 20.116], [9.851, 7.596, 21.738], [2.847, 3.601, 23.339], [6.346, 3.604, 23.334], [8.094, 2.308, 23.71], [2.774, 2.454, 19.637], [9.844, 3.602, 23.336], [9.848, 10.322, 21.942], [4.571, 6.543, 20.087], [4.676, 10.144, 17.536], [7.938, 5.025, 18.326], [4.597, 2.306, 23.714], [3.07, 6.542, 17.816], [6.274, 7.743, 19.611], [1.096, 0.937, 22.236], [9.874, 2.524, 19.634], [9.912, 3.775, 17.862], [1.096, 7.547, 23.696], [9.8, 7.743, 19.656], [1.096, 4.746, 23.754], [1.286, 5.07, 18.195], [8.544, 7.257, 15.715], [1.037, 8.873, 19.667], [6.346, 5.069, 21.932], [8.099, 7.554, 23.692], [6.341, 2.348, 21.754], [2.848, 5.066, 21.94], [2.896, 7.812, 19.516], [8.097, 6.186, 22.218], [4.479, 3.744, 16.154], [4.598, 4.75, 23.754], [6.408, 6.473, 18.066], [2.846, 8.844, 23.328], [1.097, 1.178, 20.024], [8.067, 10.329, 18.383], [1.092, 2.303, 23.711], [5.884, 4.051, 18.8], [4.642, 9.023, 19.393], [9.613, 8.907, 17.83], [6.348, 7.599, 21.74], [1.478, 3.533, 16.5], [1.025, 3.68, 19.752], [8.168, 3.598, 19.758], [9.772, 1.197, 17.953], [1.072, 1.013, 16.035], [4.6, 7.553, 23.692], [5.281, 6.146, 15.739], [6.403, 2.364, 19.653], [2.846, 10.321, 21.945], [1.189, 6.372, 19.882], [4.578, 1.607, 20.164], [4.596, 6.185, 22.219], [4.311, 10.008, 14.117], [6.168, 4.349, 15.025], [0.578, 10.321, 12.293], [3.084, 2.194, 15.949], [0.558, 10.246, 14.297], [2.516, 9.211, 14.42], [2.72, 9.144, 17.728], [9.572, 2.769, 15.287], [10.478, 2.529, 16.538], [2.533, 7.838, 16.029], [1.136, 10.44, 18.173], [4.548, 0.736, 15.813], [9.944, 7.544, 16.57], [9.636, 6.367, 18.13], [4.539, 8.74, 15.94], [0.413, 8.64, 15.71], [7.462, 4.371, 16.584], [3.132, 4.136, 18.548], [6.499, 9.425, 14.258], [6.61, 9.082, 17.586], [0.916, 6.392, 16.479], [4.521, 9.443, 12.199], [6.469, 7.844, 15.8]]}, "structure_after_r2SCAN": {"cell_angstrom": [10.5, 10.5, 29.0], "elements": "O O Si O Si O Si O O O O Si O Si O O Si O O O O O O Si O O O O Si O O O Si Si Si O O Si O O Si O Si O O Si Si O O Si O Si Si O Si Si O O O O O O O O O O O Si O O Si Si Hf O O Hf O Hf Hf O O O O O O Hf O Hf O O O O O Hf Hf O Hf Hf O O Hf Hf O O Hf Hf Hf O O Hf O Hf O O O O O O Hf Hf O O O Hf O Hf O O O O O O O O O O O O Hf O O O Hf Hf In O In In O O O V In In O V O O O O O O O O O In", "tags": "1110001100010010101011111100111101111010010011000101000010111001101101012222221122122222112122221221112112112121112222121212112111211111211211211111111111111111111111", "positions_angstrom": [[7.102, 2.629, 10.44], [3.395, 5.305, 10.073], [0.64, 6.24, 10.959], [10.055, 2.446, 9.033], [4.059, 4.326, 6.083], [10.076, 6.903, 7.874], [3.293, 5.29, 11.685], [7.56, 0.942, 12.559], [9.13, 8.247, 5.996], [6.52, 6.773, 7.838], [8.006, 0.011, 5.928], [4.967, 9.498, 10.538], [5.602, 4.932, 6.017], [1.937, 6.441, 5.775], [1.197, 7.278, 9.829], [5.473, 0.71, 6.665], [6.198, 5.575, 11.921], [7.048, 4.171, 8.07], [7.194, 6.814, 12.194], [9.766, 10.467, 7.781], [9.286, 0.447, 10.288], [5.588, 8.114, 9.973], [3.746, 9.79, 9.52], [2.861, 0.632, 9.432], [4.834, 3.25, 9.353], [9.829, 6.874, 11.651], [3.003, 5.303, 5.237], [2.064, 6.485, 7.4], [7.929, 10.07, 13.372], [6.622, 4.332, 12.84], [2.031, 3.266, 9.301], [4.634, 5.998, 12.26], [3.913, 1.186, 6.509], [8.398, 7.626, 11.452], [6.38, 3.766, 9.514], [3.291, 1.489, 10.763], [1.874, 6.013, 12.036], [9.46, 9.825, 6.291], [6.358, 5.143, 10.369], [7.665, 1.368, 8.123], [1.809, 9.397, 6.032], [8.106, 7.772, 9.85], [6.841, 5.403, 7.014], [6.835, 9.361, 8.041], [8.442, 9.011, 12.254], [0.567, 3.239, 10.01], [6.793, 7.977, 8.896], [0.389, 10.054, 5.507], [3.007, 0.001, 5.8], [3.664, 2.163, 12.164], [3.948, 2.685, 5.791], [3.43, 4.044, 9.068], [1.074, 7.456, 8.235], [0.328, 6.162, 5.47], [9.141, 1.09, 8.797], [9.542, 6.713, 6.348], [3.107, 1.396, 13.504], [3.537, 4.511, 7.564], [3.273, 3.741, 12.232], [5.272, 1.934, 12.328], [0.208, 4.778, 10.363], [3.166, 1.264, 7.955], [1.465, 8.93, 7.595], [0.549, 2.254, 11.314], [6.065, 0.215, 10.458], [2.218, 7.992, 5.27], [9.04, 10.368, 14.487], [6.543, 1.44, 11.409], [8.254, 5.712, 6.235], [1.302, 0.343, 9.666], [6.946, 0.243, 7.171], [0.298, 0.656, 10.92], [9.927, 8.863, 22.909], [2.924, 2.366, 21.34], [8.172, 4.77, 23.335], [8.176, 0.956, 21.82], [9.922, 2.368, 21.337], [4.674, 0.956, 21.823], [4.771, 5.232, 17.292], [8.233, 1.106, 19.657], [2.924, 7.613, 21.324], [1.175, 10.008, 23.341], [8.153, 8.982, 19.439], [8.178, 10.012, 23.341], [9.926, 5.086, 21.521], [6.426, 8.864, 22.913], [6.424, 10.34, 21.531], [1.177, 6.201, 21.803], [6.448, 0.999, 17.771], [3.105, 1.251, 17.642], [4.672, 10.011, 23.346], [8.114, 6.434, 19.708], [9.93, 7.614, 21.321], [2.926, 3.619, 22.922], [6.425, 3.622, 22.917], [8.173, 2.326, 23.292], [2.847, 2.466, 19.241], [9.924, 3.62, 22.919], [9.927, 10.34, 21.525], [4.663, 6.54, 19.649], [4.752, 10.183, 17.228], [8.016, 5.028, 17.941], [4.677, 2.324, 23.297], [3.117, 6.55, 17.442], [6.375, 7.774, 19.197], [1.176, 0.955, 21.819], [9.93, 2.532, 19.231], [9.946, 3.798, 17.464], [1.175, 7.565, 23.279], [9.88, 7.762, 19.247], [1.176, 4.764, 23.337], [1.361, 5.074, 17.818], [8.572, 7.186, 15.355], [1.1, 8.888, 19.297], [6.425, 5.087, 21.515], [8.178, 7.571, 23.274], [6.421, 2.366, 21.336], [2.927, 5.084, 21.523], [2.967, 7.838, 19.136], [8.176, 6.204, 21.801], [4.505, 3.741, 15.884], [4.677, 4.768, 23.337], [6.504, 6.502, 17.638], [2.925, 8.862, 22.911], [1.167, 1.185, 19.62], [8.155, 10.343, 17.971], [1.171, 2.321, 23.294], [5.972, 4.089, 18.455], [4.71, 9.041, 19.056], [9.714, 8.908, 17.412], [6.427, 7.617, 21.322], [1.56, 3.538, 16.193], [1.083, 3.677, 19.349], [8.24, 3.61, 19.382], [9.805, 1.229, 17.558], [1.118, 1.02, 15.773], [4.679, 7.57, 23.274], [5.312, 6.107, 15.395], [6.483, 2.378, 19.249], [2.925, 10.338, 21.528], [1.262, 6.383, 19.502], [4.661, 1.602, 19.747], [4.676, 6.203, 21.802], [4.398, 10.041, 13.936], [6.187, 4.262, 14.751], [0.618, 10.217, 12.135], [3.137, 2.2, 15.61], [0.618, 10.286, 14.099], [2.597, 9.26, 14.217], [2.778, 9.153, 17.389], [9.724, 2.842, 14.859], [10.539, 2.579, 16.168], [2.611, 7.802, 15.696], [1.191, 10.447, 17.789], [4.704, 0.807, 15.536], [9.995, 7.489, 16.162], [9.701, 6.37, 17.747], [4.618, 8.754, 15.682], [0.444, 8.531, 15.253], [7.536, 4.294, 16.241], [3.212, 4.174, 18.239], [6.557, 9.46, 14.092], [6.681, 9.074, 17.281], [0.977, 6.348, 16.114], [4.512, 9.412, 12.07], [6.514, 7.786, 15.511]]}, "run_times": ["melt and quench of 2 cells with the learned potential PET-MAD, 64 runs (166 atoms): 2,128 to 5,548 s each on 4 vCPUs (AMD EPYC, Intel Xeon).", "r²SCAN relaxation, 127 runs (166 atoms): 118 to 1,987 s each on 16 vCPUs (AMD EPYC, Intel Xeon).", "HSE06 single point, 4 runs (166 atoms): 522 to 996 s each on 16 vCPUs (AMD EPYC, Intel Xeon)."]}